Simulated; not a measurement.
{"film": "amorphous In–La oxide (In:La = 5:1)", "defect": "one H in an oxygen vacancy", "series": "Single H atoms in oxygen vacancies in amorphous In–La oxide (In:La = 5:1), from site to site", "method": "Plane-wave PAW DFT in our DFT code, at the one k-point (¼, ¼, ¼) and at the film's own fixed lattice. r²SCAN found the structures, with the middle of a smooth cutoff at 330 eV in the searches and then at 540 eV. HSE06, DD-PBE0 and HISS are single points at those structures, at 510 eV. DD-PBE0 has 1/ε∞ = 0.245 of exact exchange, by the film's calculated ε∞, and HISS is a double range-separated hybrid. An even number of electrons was relaxed without spin, and then tested for a lower magnetic state in r²SCAN, but in the hybrids only at saddles with a narrow gap. \"HSE06, relaxed\" is no single point, but has each structure converged again in HSE06. At each charge DFT relaxed starting structures about the site, and for a full shell that stayed there a learned potential proposed more. The lowest form at the site was taken, which needn't be the lowest in the cell. Where hops were searched, it then settled, step by step, into any lower minimum that it reaches with its electrons kept, either over less than 0.2 eV or, if that minimum is no hop away, by a way no higher than its lowest hop. Values are for the settled form unless they say otherwise. Only forms with the H on metal were searched, and a hydroxyl beside trapped electrons may lie lower, as one did by 1.1 eV in r²SCAN in a cell of amorphous SnO₂. Further electrons count as the defect's if a metal within 4.2 Å of the H has a good share of them, so their trap may be a new bond beside it. Some starts at −1 moved metals, an O or the H by 1 to 3 Å to make room for one, and how fast such a form arises is unknown. The learned potential followed up only the first round of those starts, and only where that gave a new or lower form. A formation energy has the Fermi level at the conduction edge, counts O from ½O₂ and H from ½H₂ at rest, and has Kumagai and Oba's correction for a charge's images. A level (q/q′) is the Fermi level at which those charges tie. Levels are counted from the same method's conduction edge in the perfect cell, with its atoms at rest, so a negative one is in the gap and a positive one in the band. That edge is at Γ, from a 2×2×2 mesh. Electrons that spread over more than a quarter of the atoms are the band's, and give no value. Atoms' shares and charges, lengths and harmonic wavenumbers are r²SCAN's. A free energy adds the ideal gas and three modes for each atom that comes or goes, and no other change in the film's vibrations or edges. To see whether the glass itself had relaxed, each full shell's form was undone, with any missing O put back in the best of up to 25 holes. A form one hop away wasn't, and may include such a gain. It's the end of one of the lowest few hops, and others may end lower. A metal counts as bonded to O and to H within 2.65 and 2.45 Å for In and 3.2 and 2.9 Å for La. A bond to O is broken or made if it passes that by 0.15 Å on both sides. Coordinates are in Å from the O, the vacant site, the H or the middle of two H.", "film's_making": "The film is modelled by 6 cubic and periodic cells of 150 atoms, with no surface and no hydrogen of their own. They're fully oxidised (In at +3, La at +3), so no cation dopes them, and they have no carriers. A learned potential cooled each from a melt, at 30 K/ps from 1,900 to 700 K, at no pressure. Its cations began mixed at random, and cells so small can't show whether they would separate. r²SCAN relaxed the cells to zero pressure, though a cube keeps a shear stress, mostly of 1 to 2 GPa, and aged them: it put a vacancy (neutral, and +2) or a proton at each O, or a hydride beside each metal atom, relaxed, undid that and relaxed again, and kept forms that were over 0.04 eV lower with no O–O or metal–metal bond. A wider search can still find lower ones. A sputtered or ALD film isn't made so, and its structure may differ.", "known_errors": "A random sample of defects was repeated, across some tens of amorphous oxides of In or Sn with various other cations. At the same structures, 34 r²SCAN levels differed in VASP by 0.03 eV, and 70 formation energies by 0.05 (root mean squares; 2 and 4% of the gap). From each method's conduction edge, 136 levels lay on average 0.53 eV higher in r²SCAN than in the RPA with G₀W₀'s edge, and 0.38 higher in HSE06 (20 and 14% of G₀W₀'s gap). DD-PBE0's and HISS's differed from the RPA's by 2 and 4% of it (root mean squares), though their gaps are 19 and 23% wider. None of those was a one-electron level, or that of a hydroxyl's own search. The following tests are of the same methods in amorphous In–Ga–Zn oxides, and not in this film. At 34 sites r²SCAN's search was repeated with twice the effort and another seed. Of their 60 forms, 49 kept their energy within 0.05 eV. Seven came out lower, by up to 0.4 eV (about 30% of r²SCAN's gap), and four higher, by up to 0.75. Forms in five compositions were relaxed again in cells eight times as large, in r²SCAN at the lower cutoff and with no new search. Some bare vacancies then gave their electrons to the band, and fell by 0.4 to 1.5 eV (30% of r²SCAN's gap or more), so the small cell can hold forms that a film wouldn't. They were all three neutral ones whose filled level lay within 0.3 eV of the conduction edge, three of 13 from there to 0.7, and seven of nine at +1 within 0.6, but none of 13 deeper forms. With electrons kept at the defect, 39 levels moved by 0.05 eV (root mean square; 4% of that gap), and 81 formation energies by 0.06, but 20 others, in which more than five atoms move over 0.5 Å, by 0.18 (15%). Those tests were made before starts that rearrange the film were added at −1. With about twice the starts, that form's energy then stayed within 0.05 eV at 11 of 16 sites, fell at two, by up to 0.7 eV (about half of r²SCAN's gap), and rose at three, by up to 0.5. In cells eight times as large, 20 forms with two electrons trapped beside one H were relaxed again too. Five of the nine whose filled level lay over r²SCAN's conduction edge or within 0.3 eV of it gave them to the band, but none of 11 deeper ones. With their electrons kept, their levels moved by 0.05 eV (root mean square; 3% of r²SCAN's gap).", "lab_check": "Nothing that this method gives for defects in this film has been checked against measurements. Against six measured amorphous oxides with Sn or Mg, HSE06's gaps were on average 31% too narrow, and HISS's and DD-PBE0's 12 and 15% off (root mean squares). What follows is of the same method in oxides of In, Ga and Zn alone. We found no measured thermodynamic level or formation energy of this defect in an amorphous film, so those and their trends with composition are unchecked. In crystalline ZnO, r²SCAN makes H on an O site a shallow donor, as is observed. Five of hydrogen's harmonic wavenumbers in crystalline ZnO and In₂O₃ were 5.3% from measured ones in r²SCAN (root mean square, with the stretches' anharmonicity taken out), which just misses our bar of 5%. This defect's two were 8% low and 5% high. HSE06's gap of amorphous InGaZnO₄ is 21% under measured ones, and DD-PBE0's and HISS's are 8 to 9% over.", "cell": {"atoms": "In50 La10 O90", "side_Å": 12.75, "film's_density_g/cm³": 6.82}, "site": "cell 3, site 96 (In4), an O that was chosen at random, apart from its cell's others", "that_O_in_the_perfect_film": {"its_metals_(and_how_many_O_each_has)": "In at 2.13 Å (5 O), In at 2.20 Å (6 O), In at 2.21 Å (6 O), In at 2.26 Å (7 O)", "Bader_charge_e": -1.32, "electron's_potential_energy_over_the_mean_at_O_eV": 0.04, "atoms_within_3.5_Å_xyz": "O 0.00 0.00 0.00; In 1.54 1.44 0.30; In -1.56 -0.09 -1.54; In 0.08 -2.19 0.26; In -1.25 0.69 1.75; O -2.71 0.04 0.17; O 0.08 2.37 1.47; O 1.88 -1.91 -0.89; O -1.22 -1.76 1.90; O -1.41 -2.34 -1.29; O 2.77 0.77 -1.29; O 2.74 0.34 1.62; O -0.15 -0.68 -3.16; In 1.85 -0.53 -2.62; O -1.32 1.93 -2.33"}, "cell's_gap_eV": {"r²SCAN": 1.56, "HSE06": 2.43, "DD-PBE0": 3.08, "HISS": 3.25, "HSE06, relaxed": 2.51}, "calculated_static_permittivity_in_the_correction": 17.0, "charges": [{"charge": "+1", "starting_structures": "27", "hydrogen_is": "H on metal", "hydrogen": [{"nearest_O_Å": 2.639, "its_metals": "In at 1.97 Å (4 O), In at 2.12 Å (5 O)", "Bader_charge_e": -0.53}], "from_the_chosen_site_Å": 0.4, "film's_change": {"furthest_move": "O by 0.25 Å"}, "atoms_within_3.5_Å_xyz": "H 0.00 0.00 0.00; In 1.36 1.28 0.61; In -1.71 -0.19 -1.23; In -0.08 -2.50 0.53; O 1.67 -1.98 -0.49; O -2.63 0.01 0.59; O -0.08 2.14 1.80; In -1.46 0.65 2.31; O 2.64 0.64 -0.94; O -0.30 -0.79 -2.80; In 1.70 -0.63 -2.30; O -1.59 -2.43 -0.95; O -1.46 1.82 -1.98; O -1.24 -1.82 2.15; O 2.52 0.19 1.96; O 1.08 3.00 -0.65", "H's_wavenumbers_cm⁻¹": [1212, 818, 622], "formation_energy_eV": {"r²SCAN": 3.2, "HSE06": 3.11, "DD-PBE0": 3.41, "HISS": 3.64, "HSE06, relaxed": 3.14}, "of_which_the_images'_correction_in_r²SCAN_eV": 0.09, "to_add_for_a_free_energy_eV": {"for its O, against 0.2 bar of O₂": {"100 °C": -0.39}, "for its H, against 0.05 bar of H₂": {"100 °C": 0.28}, "note": "Those two gases can't be in equilibrium together. In H₂, water sets a far lower potential for O, which wasn't calculated."}}, {"charge": "0", "starting_structures": "6, of which 4 gave electrons to the conduction band and 1 trapped their charge elsewhere in the film", "hydrogen_is": "H on metal", "hydrogen": [{"nearest_O_Å": 2.612, "its_metals": "In at 1.93 Å (4 O), In at 2.02 Å (5 O)", "Bader_charge_e": -0.52}], "trapped_electrons": {"of_the_highest_filled_level": "In with 5 O has 21% (and gains 0.38 e), In with 5 O has 13% (and gains 0.20 e)", "closest_of_those_metals": "In–In at 3.28 Å, against 3.61 in the perfect film"}, "from_the_chosen_site_Å": 0.3, "film's_change": {"furthest_move": "O by 3.00 Å", "move_over_0.5_Å": "3 O", "bonds_broken": "4 In–O and 2 La–O", "bonds_made": "4 In–O and 3 La–O"}, "trapped_electrons'_Kohn–Sham_level_eV": {"r²SCAN": -0.01, "HSE06": -0.41, "DD-PBE0": -1.03, "HISS": -0.85, "HSE06, relaxed": -0.46}, "formation_energy_eV": {"r²SCAN": 5.16, "HSE06": 5.02, "DD-PBE0": 5.04, "HISS": 5.43, "HSE06, relaxed": 5.02}}, {"charge": "−1", "starting_structures": "98, of which 63 gave electrons to the conduction band, 2 trapped their charge elsewhere in the film, 4 went to another place or bonding and 15 were passed over, as undoing such a form left the glass itself lower", "hydrogen_is": "H on metal", "hydrogen": [{"nearest_O_Å": 2.642, "its_metals": "In at 1.93 Å (5 O), In at 2.00 Å (5 O)", "Bader_charge_e": -0.54}], "trapped_electrons": {"of_the_highest_filled_level": "In with 3 O has 32% (and gains 0.99 e)"}, "from_the_chosen_site_Å": 0.57, "film's_change": {"furthest_move": "O by 1.53 Å", "move_over_0.5_Å": "1 O", "bonds_broken": "1 In–O", "bonds_made": "1 In–O"}, "atoms_within_3.5_Å_xyz": "H 0.00 0.00 0.00; In 1.40 1.16 0.68; In -1.57 -0.44 -1.16; O -2.55 -0.26 0.65; O -0.05 1.95 1.90; In -1.37 0.37 2.35; In 0.13 -2.73 0.56; O 2.58 0.60 -0.90; O -1.39 1.56 -1.99; O -0.13 -1.07 -2.72; O 1.07 2.88 -0.63; O 2.51 -0.12 1.94; In 1.94 -0.82 -2.40; O -1.57 -2.67 -0.90; O -1.16 -2.08 2.25; La -1.26 3.15 0.05", "H's_wavenumbers_cm⁻¹": [1406, 712, 620], "trapped_electrons'_Kohn–Sham_level_eV": {"r²SCAN": -0.05, "HSE06": -0.47, "DD-PBE0": -1.1, "HISS": -0.87}, "formation_energy_eV": {"r²SCAN": 5.26, "HSE06": 5.01, "DD-PBE0": 4.72, "HISS": 5.18}, "of_which_the_images'_correction_in_r²SCAN_eV": 0.07, "to_add_for_a_free_energy_eV": {"for its O, against 0.2 bar of O₂": {"100 °C": -0.39}, "for its H, against 0.05 bar of H₂": {"100 °C": 0.28}, "note": "Those two gases can't be in equilibrium together. In H₂, water sets a far lower potential for O, which wasn't calculated."}}], "level_(+1/−1)_from_the_conduction_edge_eV": {"r²SCAN": 1.03, "HSE06": 0.95, "DD-PBE0": 0.66, "HISS": 0.77}, "stable_charge_at_the_conduction_edge,_before_any_hop": {"r²SCAN": "+1", "HSE06": "+1", "DD-PBE0": "+1", "HISS": "+1"}, "those_methods_agree_on_it": true, "formation_energy_of_this_site's_vacancy_with_no_H,_before_any_settling_elsewhere,_by_charge_eV": {"+2": {"r²SCAN": 3.13, "HSE06": 3.15, "DD-PBE0": 3.75, "HISS": 4.05, "HSE06, relaxed": 3.21}, "0": {"r²SCAN": 3.99, "HSE06": 3.72, "DD-PBE0": 3.74, "HISS": 4.21, "HSE06, relaxed": 3.72}}, "energy_of_filling_it_from_H₂,_for_each_H,_with_electrons_at_the_conduction_edge_eV": {"from charge 0 to +1": {"r²SCAN": -0.78, "HSE06": -0.62, "DD-PBE0": -0.33, "HISS": -0.57, "HSE06, relaxed": -0.58}, "from charge +2 to +1": {"r²SCAN": 0.07, "HSE06": -0.04, "DD-PBE0": -0.34, "HISS": -0.41, "HSE06, relaxed": -0.07}}, "repeats": [{"method": "r²SCAN in VASP 6.6.1, with its usual PAW potentials (In_d, La, O and H), at 600 eV and at the same k-point and structures. Where a filled level lies within 0.5 eV of the conduction edge, the lower of a singlet and a triplet is taken. A charged cell's PBEsol start warns of BRMIX, as it begins from neutral atoms. The gases, the alignment, the gap and the edge are VASP's own, the last two from a run at Γ alone.", "cell's_gap_eV": 1.54, "formation_energy_by_charge_eV": {"+1": 3.29, "−1": 5.29}, "level_(+1/−1)_from_the_conduction_edge_eV": 1.0}], "notes": ["At charge 0, in r²SCAN, HSE06 and relaxed HSE06, the highest filled level lies over the conduction edge or within 0.6 eV of it, so in a larger cell the band may take its electrons.", "At charge −1, in r²SCAN, the highest filled level lies over the conduction edge or within 0.3 eV of it, so in a larger cell the band may take its electrons.", "At charge −1, relaxing in HSE06 led to another structure, with a move of 1.0 Å, so that has no value."], "note_on_the_runs": "A run of rough relaxations has up to four, with the time of all and the steps of the longest.", "run_times": ["rough r²SCAN relaxations of a search, in our DFT code, 67 runs (150 atoms): 76 to 2,396 s each on 4 vCPUs (AMD EPYC, AMD EPYC 9755, Intel Xeon).", "relaxations with a learned potential, and not DFT, 2 runs (150 atoms): 8 s each on one shared H100.", "r²SCAN relaxation and single point, in our DFT code, 5 runs (150 atoms): 157 to 459 s each on 8 vCPUs (AMD EPYC, AMD EPYC 9755, Intel Xeon).", "single points in HSE06, DD-PBE0, HISS, with the search for lower states, in our DFT code, 4 runs (150 atoms): 40 to 154 s each on one H100.", "HSE06 relaxation and single point, in our DFT code, 4 runs (150 atoms): 25 to 56 s each on one H100.", "single points in HSE06, DD-PBE0, HISS, with the search for lower states, in our DFT code (150 atoms): 1,701 s on 16 vCPUs (Intel Xeon).", "HSE06 relaxation and single point, in our DFT code (150 atoms): 479 s on 16 vCPUs (AMD EPYC).", "r²SCAN force constants by finite differences, in our DFT code, 3 runs (150 atoms): 216 to 247 s each on 8 vCPUs (AMD EPYC 9755).", "the molecule O₂ in each method, in our DFT code (2 atoms): 634 s on 8 vCPUs (Intel Xeon).", "the molecule H₂ in each method, in our DFT code (2 atoms): 108 s on 8 vCPUs (AMD EPYC 9755).", "single points in r²SCAN, HSE06, DD-PBE0, HISS, with the search for lower states, in our DFT code (150 atoms): 114 s on one H100.", "single points in HSE06, with the search for lower states, in our DFT code (150 atoms): 35 s on one H100."]}